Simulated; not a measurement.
{"formula": "LaAg5S4", "space_group": "C2/m", "property": "dielectric response", "method": {"name": "r²SCAN perturbation theory, at 0 K", "program": "dft", "known_error": "In our tests against measurements, in r²SCAN, electronic permittivities over 5, in transition metals' compounds, were typically 16% too high (12 crystals)."}, "notes": ["In our tests on crystals that have gaps under 1.5 eV and no Pb or Bi, the electronic permittivity was up to 40% off.", "The indices and the reflectance, at normal incidence, hold well below the gap and above the vibrations, and the polarisability is by Clausius and Mossotti's relation. A single permittivity is a mean over directions, and the single index and the reflectance follow from the mean electronic permittivity. The principal indices are listed lowest first, and the birefringence is their spread.", "Tensors have x along a and y in the plane of a and b, and a Born tensor is that of the atom at its site's listed position, with a row for each direction of the field. An element's sites are numbered in the structure's order.", "The listed frequencies are harmonic, at Γ and transverse, with each degenerate set given once, and a negative one is imaginary. Stability away from Γ wasn't calculated.", "The remaining notes are on the crystal's structure and ground state.", "r²SCAN puts Cu's and Ag's filled d levels too high, so such a compound's gap is typically 0.6 to 1.1 eV too narrow, and can close."], "caution": "Some of these results are doubtful; see the notes after them.", "values": {"static_permittivity": null, "electronic_permittivity": 8.23, "ionic_permittivity": null, "refractive_index": 2.87, "principal_refractive_indices": [2.772, 2.858, 2.974], "birefringence": 0.202, "reflectance_below_the_gap": 0.233, "electronic_polarisability_Å3_per_formula_unit": 37.5, "static_permittivity_tensor": null, "electronic_permittivity_tensor": [[8.33, 0, -0.28], [0, 7.68, 0], [-0.28, 0, 8.69]], "born_charges_e": [{"site": "Ag1", "mean": 0.95, "tensor": [[1.03, 0, 0.01], [0, 0.25, 0], [-0.19, 0, 1.58]]}, {"site": "Ag2", "mean": 1.22, "tensor": [[1.27, -0.07, 0.04], [-0.09, 1.07, -0.17], [0.07, -0.13, 1.33]]}, {"site": "La", "mean": 4.06, "tensor": [[3.46, 0, -0.6], [0, 4.45, 0], [-0.55, 0, 4.26]]}, {"site": "S1", "mean": -2.69, "tensor": [[-2.49, 0, 0.02], [0, -2.83, 0], [-0.01, 0, -2.75]]}, {"site": "S2", "mean": -2.26, "tensor": [[-2.3, 0, 0.19], [0, -1.65, 0], [0.25, 0, -2.83]]}], "infrared_active_frequencies_cm-1": [-32, -21, 25, 31, 37, 58, 75, 108, 115, 119, 182, 194, 203, 266, 272], "permittivity_that_each_adds": null, "other_optical_frequencies_cm-1": [22, 39, 44, 83, 88, 119, 172, 202, 241, 241, 275, 288], "highest_polar_longitudinal_frequency_cm-1": 293}, "structure": {"cell": {"a": 8.185, "b": 14.099, "c": 4.257, "beta": 115.2}, "sites": [["Ag", "2a", 0, 0, 0], ["Ag", "8j", 0.2313, 0.3207, 0.2184], ["La", "2d", 0, 0.5, 0.5], ["S", "4h", 0, 0.2929, 0.5], ["S", "4i", 0.2349, 0, 0.7881]], "relaxed_in": "r²SCAN", "starting_structure": "a calculated one from the Alexandria database"}, "ground_state": {"method": "r²SCAN", "program": "dft", "energy_above_hull_meV_per_atom": 56, "magnetic_order": "none"}, "notes_on_the_results": {"notes": ["The least direct gap is only 0.58 eV in r²SCAN, whose gaps are usually too narrow, so the electronic permittivity and the figures that grow with it may be too large. In our tests r²SCAN's ε∞ was 7% above measurement in GaAs, but 29% in Cu₂O, whose band edge has d states.", "The static permittivity is too unsure to count as a result. A vibration at Γ is imaginary, at 32i cm⁻¹, so in r²SCAN the crystal would distort, unless zero-point motion or heat holds it. The ions' response holds only at a minimum. Moving the atoms along the vibration at 32i cm⁻¹ would lower the space group to Cm. From the electrons and the real vibrations alone, the static permittivity would be 13.3 along b, and from 15.2 to 23.7 in the plane of a and c, with a mean of 17.4. That leaves out a polar vibration that came out imaginary or at zero, so a real crystal's value may be far higher for a field along that vibration's dipole.", "The lowest optical vibration's kinetic energy is 44% Ag, 28% La and 28% S, and the highest one's 99% S.", "By site, the lowest vibration's kinetic energy is 30% Ag1, 28% La, 21% S2 and 14% Ag2.", "The structure's symmetry forbids piezoelectricity."]}, "run_times": {"this_property": ["r²SCAN DFPT Γ-point phonons, permittivity and Born charges with their ground state (10 atoms, 192 k-points, further k-points of its own for the field's response): 2.4 min on 16 vCPUs (Intel Xeon).", "r²SCAN DFPT Γ-point phonons with their ground state (10 atoms, 735 k-points): 4.1 min on 16 vCPUs (Intel Xeon).", "Together these used 1.7 vCPU-hours."]}}